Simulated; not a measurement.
{"material": "amorphous Ca₀.₈Ge₀.₂O₁.₂ on SiGe", "family": "amorphous insulators on silicon, germanium and other cubic channels", "design": {"channel": "SiGe", "host": "Ca", "guest": "Ge", "share": 0.2, "nitrogen": 0}, "what": "one periodic stack of amorphous Ca₀.₈Ge₀.₂O₁.₂ and SiGe(001), with two interfaces", "formula": "Ca48Ge56O88Si44", "method": "A stack is periodic, with two abrupt interfaces on SiGe(001), and has no native oxide, interlayer, hydrogen or fixed charge. The insulator has just enough extra anions to take the electrons of the faces' cut bonds. The channel is an unstrained, ordered cell of eight atoms, and not a random alloy. The insulator was melted and quenched between the faces by the learned potential PET-MAD, with every mass set to 25 u, under restraints that keep the channel whole, its back bonds free of anions, the anions apart and the film unpolarised. Then r²SCAN relaxed it for up to about eight steps at one k-point, with the channel's inner planes held, and lined up the two sides by the potentials at their atoms. The insulator's edges are medians over 6 cells of the glass alone, which PET-MAD quenched and r²SCAN relaxed. They are from PBE0 with 1/ε∞ of exact exchange, in one snapshot of PET-MAD's zero-point and 300 K vibrations. The channel's edges are HSE06's at r²SCAN's lattice, with the valence edge raised as spin–orbit coupling raises r²SCAN's. The code is our DFT code, but for the channel's lattice and spin–orbit shift and the glass's ε∞, which are VASP's.", "check_against_measurements": {"summary": "This method failed its check, against internal photoemission from one group on 12 channels and photoemission from seven groups on silicon. Between channels, a change in the insulator's conduction edge over the channel's valence edge was 0.68 eV off (root mean square), where 0.5 was allowed and predicting no change gives 0.70. A change of insulator was 0.69 eV off for electrons, against 0.64, and 0.87 for holes, against 0.92. Without silica, both were about twice as far off as predicting no change. Against internal photoemission, the conduction edges of insulators other than silica lay 0.5 eV too low on silicon, on average, and 0.5 eV too high on germanium. Barriers for holes were 0.7 eV too high on average, and Al₂O₃'s and HfO₂'s on silicon 0.9 to 2.3 eV too high. Nine of the alloy channels weren't compared, SiGe among them. The channel's gap, which the barrier for electrons subtracts, is unchecked, as are the density, the permittivity and the bonds.", "properties": {}}, "caveats": ["The potential feels no long-range field, and it sets where the ions near the interface end up, and so the interface's dipole. Melting eight pairs again in r²SCAN moved their mean barriers by up to 0.7 eV, and the standard errors leave that out.", "A stack has a gap if r²SCAN gives it over 0.3 eV at its one k-point. The others are averaged in, and the mean is unsound if they are the majority.", "By our own rule, a cell is partly crystallised if its cations' strongest Bragg peak is over half a perfect crystal's. Glassy ones have 0.15 to 0.4 of it, and some lie between.", "The hybrid's gaps of these glasses can miss those of real films by about 2 eV either way. Silica's is 9.9 eV against a measured 8.9 (Afanas'ev and Stesmans, 2000)."], "this_stack": {"electron_barrier_ev": 1.126, "hole_barrier_ev": 3.315, "r2scan_gap_at_one_k_point_ev": 0.668}, "mean_of_all_stacks": {"electron_barrier_ev": 1.367, "hole_barrier_ev": 3.074, "percent_with_a_gap": 90.0}, "partly_crystallised": false, "strongest_bragg_peak_of_the_cations": 0.198, "mean_atom_of_the_channel_faces": {"bonds_to_insulator_anions": 2.125, "bonds_to_insulator_cations": 0.0, "bonds_along_the_face": 0.0, "share_with_under_four_bonds": 0.0}, "largest_force_left_ev_angstrom": 0.182, "quench_ps": 13.8, "structure_from_learned_potential": {"lattice_angstrom": [[11.106, 0.0, 0.0], [0.0, 11.106, 0.0], [0.0, 0.0, 34.63]], "sites_fractional": [["Si", 0.986, 0.9731, 0.4029], ["Ge", 0.2616, 0.2731, 0.4008], ["Si", 0.0279, 0.553, 0.424], ["Ge", 0.2434, 0.738, 0.3962], ["Si", 0.5258, 0.0351, 0.402], ["Ge", 0.7422, 0.2502, 0.3996], ["Si", 0.4901, 0.4732, 0.402], ["Ge", 0.7657, 0.7678, 0.4019], ["Si", 0.1132, 0.3917, 0.3636], ["Ge", 0.3794, 0.1288, 0.3613], ["Si", 0.116, 0.8715, 0.3594], ["Ge", 0.3889, 0.6198, 0.3605], ["Si", 0.6221, 0.3763, 0.3585], ["Ge", 0.8897, 0.1262, 0.3635], ["Si", 0.6249, 0.8855, 0.3628], ["Ge", 0.893, 0.6166, 0.3674], ["Si", 0.0106, 0.2544, 0.3222], ["Ge", 0.2473, 0.0016, 0.322], ["Si", 0.9987, 0.7435, 0.3212], ["Ge", 0.2479, 0.4991, 0.3214], ["Si", 0.5017, 0.2494, 0.3197], ["Ge", 0.7519, 0.0057, 0.3219], ["Si", 0.5084, 0.7536, 0.3221], ["Ge", 0.7536, 0.5057, 0.3227], ["Si", 0.1223, 0.125, 0.2806], ["Ge", 0.3778, 0.375, 0.2806], ["Si", 0.1223, 0.625, 0.2806], ["Ge", 0.3778, 0.875, 0.2806], ["Si", 0.6223, 0.125, 0.2806], ["Ge", 0.8778, 0.375, 0.2806], ["Si", 0.6223, 0.625, 0.2806], ["Ge", 0.8778, 0.875, 0.2806], ["Si", 0.0027, 0.0, 0.2405], ["Ge", 0.2472, 0.25, 0.2405], ["Si", 0.0027, 0.5, 0.2405], ["Ge", 0.2472, 0.75, 0.2405], ["Si", 0.5027, 0.0, 0.2405], ["Ge", 0.7472, 0.25, 0.2405], ["Si", 0.5027, 0.5, 0.2405], ["Ge", 0.7472, 0.75, 0.2405], ["Si", 0.1223, 0.375, 0.2004], ["Ge", 0.3778, 0.125, 0.2004], ["Si", 0.1223, 0.875, 0.2004], ["Ge", 0.3778, 0.625, 0.2004], ["Si", 0.6223, 0.375, 0.2004], ["Ge", 0.8778, 0.125, 0.2004], ["Si", 0.6223, 0.875, 0.2004], ["Ge", 0.8778, 0.625, 0.2004], ["Si", 0.0027, 0.25, 0.1604], ["Ge", 0.2472, 0.0, 0.1604], ["Si", 0.0027, 0.75, 0.1604], ["Ge", 0.2472, 0.5, 0.1604], ["Si", 0.5027, 0.25, 0.1604], ["Ge", 0.7472, 0.0, 0.1604], ["Si", 0.5027, 0.75, 0.1604], ["Ge", 0.7472, 0.5, 0.1604], ["Si", 0.1223, 0.125, 0.1203], ["Ge", 0.3778, 0.375, 0.1203], ["Si", 0.1223, 0.625, 0.1203], ["Ge", 0.3778, 0.875, 0.1203], ["Si", 0.6223, 0.125, 0.1203], ["Ge", 0.8778, 0.375, 0.1203], ["Si", 0.6223, 0.625, 0.1203], ["Ge", 0.8778, 0.875, 0.1203], ["Si", 0.0104, 0.9942, 0.08], ["Ge", 0.2512, 0.2476, 0.079], ["Si", 0.9965, 0.5096, 0.0805], ["Ge", 0.248, 0.7484, 0.0793], ["Si", 0.5043, 0.0013, 0.0816], ["Ge", 0.75, 0.2484, 0.0815], ["Si", 0.505, 0.4989, 0.0797], ["Ge", 0.7501, 0.7475, 0.0777], ["Si", 0.1218, 0.3848, 0.0445], ["Ge", 0.3954, 0.128, 0.0393], ["Si", 0.1219, 0.8663, 0.0371], ["Ge", 0.388, 0.6296, 0.0396], ["Si", 0.6307, 0.3757, 0.041], ["Ge", 0.8904, 0.1292, 0.044], ["Si", 0.623, 0.8823, 0.041], ["Ge", 0.8881, 0.6359, 0.0337], ["Si", 0.9948, 0.273, 0.0055], ["Ge", 0.284, 0.978, 0.0021], ["Si", 0.0293, 0.734, 0.9839], ["Ge", 0.2364, 0.5159, 0.003], ["Si", 0.5402, 0.2355, 0.9992], ["Ge", 0.747, 0.0225, 0.0042], ["Si", 0.4992, 0.7684, 0.9999], ["Ge", 0.7713, 0.4757, 0.9967], ["Ge", 0.8756, 0.9599, 0.7712], ["Ca", 0.1048, 0.513, 0.9198], ["O", 0.8019, 0.565, 0.6249], ["Ca", 0.5158, 0.5319, 0.7042], ["O", 0.162, 0.8423, 0.5133], ["O", 0.6207, 0.1431, 0.4146], ["O", 0.2609, 0.0342, 0.9543], ["O", 0.1517, 0.7087, 0.8966], ["Ge", 0.4443, 0.4887, 0.6248], ["O", 0.2485, 0.4853, 0.5077], ["Ge", 0.537, 0.6432, 0.8677], ["Ca", 0.2725, 0.2447, 0.9488], ["Ca", 0.0629, 0.7987, 0.574], ["O", 0.5762, 0.7044, 0.9666], ["O", 0.3008, 0.8019, 0.5814], ["O", 0.6128, 0.2882, 0.7816], ["O", 0.1228, 0.4384, 0.6879], ["O", 0.4979, 0.0575, 0.6112], ["O", 0.0769, 0.2127, 0.9727], ["O", 0.0528, 0.0121, 0.4428], ["Ca", 0.3383, 0.5947, 0.4654], ["Ca", 0.7024, 0.6135, 0.5692], ["Ca", 0.2891, 0.9932, 0.7188], ["Ca", 0.7833, 0.5049, 0.8822], ["O", 0.6603, 0.821, 0.6592], ["O", 0.4178, 0.6768, 0.8996], ["O", 0.2279, 0.0441, 0.7842], ["O", 0.8243, 0.5004, 0.8136], ["Ca", 0.6399, 0.8512, 0.7205], ["Ca", 0.4166, 0.7267, 0.7623], ["O", 0.3712, 0.1981, 0.7145], ["Ge", 0.0873, 0.9965, 0.6476], ["Ca", 0.0427, 0.4933, 0.5089], ["O", 0.1665, 0.6039, 0.4184], ["Ge", 0.3109, 0.8342, 0.531], ["O", 0.4632, 0.2406, 0.5136], ["Ca", 0.7707, 0.3621, 0.6489], ["Ca", 0.5866, 0.8754, 0.83], ["Ca", 0.8005, 0.282, 0.8052], ["Ca", 0.4939, 0.5022, 0.9419], ["O", 0.4697, 0.9253, 0.7447], ["O", 0.0165, 0.423, 0.4442], ["Ge", 0.7592, 0.916, 0.5463], ["Ge", 0.3042, 0.9749, 0.8219], ["O", 0.88, 0.3492, 0.9879], ["O", 0.9652, 0.6377, 0.4571], ["O", 0.6831, 0.7084, 0.8697], ["Ca", 0.2663, 0.9942, 0.4601], ["Ca", 0.2712, 0.3668, 0.7422], ["Ca", 0.3104, 0.0048, 0.5988], ["Ca", 0.4855, 0.1363, 0.7649], ["Ge", 0.0015, 0.259, 0.8839], ["Ca", 0.5498, 0.832, 0.473], ["O", 0.9452, 0.3102, 0.6157], ["O", 0.6232, 0.9594, 0.8882], ["O", 0.1269, 0.621, 0.9819], ["O", 0.1605, 0.2421, 0.8905], ["Ca", 0.5022, 0.1993, 0.6612], ["O", 0.082, 0.8382, 0.9533], ["O", 0.927, 0.6889, 0.9494], ["Ca", 0.9592, 0.1704, 0.5686], ["Ca", 0.0277, 0.4804, 0.8197], ["O", 0.2236, 0.2083, 0.4467], ["O", 0.8282, 0.9329, 0.7246], ["O", 0.762, 0.3157, 0.4459], ["O", 0.3028, 0.7957, 0.4392], ["O", 0.772, 0.9163, 0.8075], ["O", 0.8172, 0.9687, 0.9624], ["O", 0.2688, 0.822, 0.8064], ["O", 0.9001, 0.8539, 0.5358], ["O", 0.9276, 0.1373, 0.9044], ["O", 0.2843, 0.9653, 0.8719], ["Ca", 0.2818, 0.8354, 0.924], ["O", 0.9493, 0.6212, 0.8754], ["Ca", 0.0115, 0.2293, 0.4594], ["O", 0.7018, 0.1664, 0.6668], ["O", 0.6609, 0.9521, 0.5086], ["O", 0.9312, 0.592, 0.7203], ["O", 0.6764, 0.8181, 0.5772], ["O", 0.4074, 0.6162, 0.6558], ["Ca", 0.6915, 0.0009, 0.6279], ["O", 0.8302, 0.518, 0.5293], ["O", 0.0018, 0.8716, 0.7873], ["O", 0.5486, 0.4019, 0.6523], ["Ca", 0.7599, 0.5252, 0.7545], ["O", 0.4082, 0.7253, 0.5115], ["O", 0.9907, 0.2736, 0.8342], ["O", 0.1165, 0.087, 0.6048], ["O", 0.4652, 0.9901, 0.4412], ["O", 0.3624, 0.984, 0.527], ["O", 0.7201, 0.2442, 0.867], ["Ge", 0.9985, 0.7466, 0.9048], ["O", 0.9437, 0.3862, 0.9061], ["Ca", 0.0921, 0.1893, 0.7862], ["O", 0.5673, 0.4914, 0.8772], ["O", 0.6161, 0.6582, 0.7406], ["Ca", 0.2677, 0.2887, 0.5093], ["Ca", 0.2874, 0.5748, 0.5631], ["Ca", 0.5513, 0.2895, 0.4623], ["Ca", 0.774, 0.5291, 0.4666], ["Ca", 0.1233, 0.2829, 0.6428], ["O", 0.0887, 0.6046, 0.5683], ["O", 0.0538, 0.272, 0.52], ["O", 0.4759, 0.2914, 0.9619], ["O", 0.7068, 0.4633, 0.9495], ["O", 0.7057, 0.7237, 0.4468], ["O", 0.3121, 0.4128, 0.6123], ["O", 0.5064, 0.5731, 0.5867], ["O", 0.9114, 0.8637, 0.8859], ["Ca", 0.7961, 0.038, 0.8673], ["Ca", 0.4582, 0.0714, 0.8907], ["O", 0.9018, 0.1153, 0.7742], ["O", 0.386, 0.3743, 0.4177], ["O", 0.8622, 0.3571, 0.7106], ["Ge", 0.9942, 0.4461, 0.7183], ["O", 0.2071, 0.4657, 0.8624], ["Ca", 0.5092, 0.7693, 0.6175], ["Ca", 0.9406, 0.4886, 0.5864], ["Ge", 0.263, 0.3186, 0.8567], ["O", 0.1008, 0.6561, 0.8018], ["O", 0.2001, 0.7905, 0.7318], ["O", 0.2357, 0.9465, 0.6576], ["O", 0.9887, 0.876, 0.6366], ["O", 0.3924, 0.2688, 0.8808], ["Ca", 0.8706, 0.7326, 0.8287], ["Ca", 0.8431, 0.7262, 0.6618], ["Ca", 0.9847, 0.8289, 0.4783], ["O", 0.0523, 0.1087, 0.6825], ["O", 0.4756, 0.6913, 0.8236], ["Ca", 0.8612, 0.1425, 0.705], ["O", 0.3896, 0.8569, 0.9835], ["Ca", 0.7701, 0.2634, 0.9324], ["O", 0.3453, 0.5491, 0.7348], ["Ca", 0.5401, 0.0871, 0.543], ["Ca", 0.2696, 0.6551, 0.8477], ["Ca", 0.2266, 0.6262, 0.6895], ["O", 0.8808, 0.88, 0.4185], ["Ca", 0.0198, 0.0275, 0.9486], ["O", 0.2757, 0.4528, 0.9573], ["Ca", 0.7174, 0.819, 0.9274], ["Ge", 0.1348, 0.7863, 0.777], ["O", 0.7803, 0.0556, 0.5709], ["O", 0.0608, 0.382, 0.7607], ["Ca", 0.5523, 0.3247, 0.8417], ["O", 0.2709, 0.2907, 0.8074], ["O", 0.6509, 0.1468, 0.9832], ["O", 0.5459, 0.5084, 0.444], ["O", 0.4546, 0.0315, 0.8233]]}, "structure_after_r2scan": {"lattice_angstrom": [[11.106, 0.0, 0.0], [0.0, 11.106, 0.0], [0.0, 0.0, 34.63]], "sites_fractional": [["Si", 0.978, 0.9755, 0.4006], ["Ge", 0.2495, 0.2767, 0.3985], ["Si", 0.0103, 0.5585, 0.4217], ["Ge", 0.2358, 0.7414, 0.3964], ["Si", 0.5171, 0.038, 0.4004], ["Ge", 0.7332, 0.2505, 0.3982], ["Si", 0.4782, 0.4754, 0.401], ["Ge", 0.754, 0.7737, 0.3985], ["Si", 0.1043, 0.3957, 0.3617], ["Ge", 0.3719, 0.1337, 0.3607], ["Si", 0.1127, 0.8745, 0.3588], ["Ge", 0.3795, 0.6234, 0.3601], ["Si", 0.6152, 0.3784, 0.3581], ["Ge", 0.8844, 0.1314, 0.3623], ["Si", 0.6166, 0.8898, 0.3609], ["Ge", 0.8838, 0.6237, 0.3666], ["Si", 0.01, 0.255, 0.321], ["Ge", 0.2464, 0.0009, 0.3211], ["Si", 0.9976, 0.7439, 0.3205], ["Ge", 0.2454, 0.4962, 0.3205], ["Si", 0.4995, 0.2492, 0.319], ["Ge", 0.7504, 0.0056, 0.3211], ["Si", 0.5044, 0.7528, 0.3213], ["Ge", 0.7516, 0.5044, 0.3223], ["Si", 0.1223, 0.125, 0.2806], ["Ge", 0.3778, 0.375, 0.2806], ["Si", 0.1223, 0.625, 0.2806], ["Ge", 0.3778, 0.875, 0.2806], ["Si", 0.6223, 0.125, 0.2806], ["Ge", 0.8778, 0.375, 0.2806], ["Si", 0.6223, 0.625, 0.2806], ["Ge", 0.8778, 0.875, 0.2806], ["Si", 0.0027, 0.0, 0.2405], ["Ge", 0.2472, 0.25, 0.2405], ["Si", 0.0027, 0.5, 0.2405], ["Ge", 0.2472, 0.75, 0.2405], ["Si", 0.5027, 0.0, 0.2405], ["Ge", 0.7472, 0.25, 0.2405], ["Si", 0.5027, 0.5, 0.2405], ["Ge", 0.7472, 0.75, 0.2405], ["Si", 0.1223, 0.375, 0.2004], ["Ge", 0.3778, 0.125, 0.2004], ["Si", 0.1223, 0.875, 0.2004], ["Ge", 0.3778, 0.625, 0.2004], ["Si", 0.6223, 0.375, 0.2004], ["Ge", 0.8778, 0.125, 0.2004], ["Si", 0.6223, 0.875, 0.2004], ["Ge", 0.8778, 0.625, 0.2004], ["Si", 0.0027, 0.25, 0.1604], ["Ge", 0.2472, 0.0, 0.1604], ["Si", 0.0027, 0.75, 0.1604], ["Ge", 0.2472, 0.5, 0.1604], ["Si", 0.5027, 0.25, 0.1604], ["Ge", 0.7472, 0.0, 0.1604], ["Si", 0.5027, 0.75, 0.1604], ["Ge", 0.7472, 0.5, 0.1604], ["Si", 0.1223, 0.125, 0.1203], ["Ge", 0.3778, 0.375, 0.1203], ["Si", 0.1223, 0.625, 0.1203], ["Ge", 0.3778, 0.875, 0.1203], ["Si", 0.6223, 0.125, 0.1203], ["Ge", 0.8778, 0.375, 0.1203], ["Si", 0.6223, 0.625, 0.1203], ["Ge", 0.8778, 0.875, 0.1203], ["Si", 0.0083, 0.9949, 0.0796], ["Ge", 0.2476, 0.2494, 0.0794], ["Si", 0.9941, 0.5097, 0.0804], ["Ge", 0.2455, 0.7499, 0.0793], ["Si", 0.5008, 0.0018, 0.0816], ["Ge", 0.7481, 0.2486, 0.0814], ["Si", 0.503, 0.4985, 0.0801], ["Ge", 0.7478, 0.7483, 0.0779], ["Si", 0.1136, 0.3807, 0.0438], ["Ge", 0.3852, 0.125, 0.0392], ["Si", 0.1163, 0.8648, 0.0361], ["Ge", 0.3801, 0.6229, 0.0398], ["Si", 0.6221, 0.3706, 0.0411], ["Ge", 0.8816, 0.1237, 0.0426], ["Si", 0.6133, 0.8761, 0.0412], ["Ge", 0.8791, 0.6316, 0.0331], ["Si", 0.9837, 0.2704, 0.0046], ["Ge", 0.2773, 0.9753, 0.0007], ["Si", 0.0178, 0.727, 0.985], ["Ge", 0.2267, 0.5121, 0.0023], ["Si", 0.5272, 0.2317, 0.9999], ["Ge", 0.7322, 0.0158, 0.0041], ["Si", 0.486, 0.7625, 0.0001], ["Ge", 0.7593, 0.4715, 0.9969], ["Ge", 0.833, 0.9525, 0.7711], ["Ca", 0.0741, 0.5029, 0.9222], ["O", 0.7451, 0.5478, 0.6185], ["Ca", 0.4681, 0.5029, 0.708], ["O", 0.1384, 0.8064, 0.5105], ["O", 0.6144, 0.1427, 0.4139], ["O", 0.2593, 0.0279, 0.9519], ["O", 0.1213, 0.6953, 0.8966], ["Ge", 0.3913, 0.4737, 0.6268], ["O", 0.2204, 0.4793, 0.507], ["Ge", 0.5045, 0.6299, 0.8672], ["Ca", 0.2581, 0.2404, 0.9479], ["Ca", 0.0282, 0.7904, 0.569], ["O", 0.5575, 0.698, 0.9656], ["O", 0.2684, 0.7935, 0.5791], ["O", 0.5723, 0.252, 0.7858], ["O", 0.093, 0.3969, 0.6882], ["O", 0.4549, 0.0561, 0.606], ["O", 0.0639, 0.2091, 0.9712], ["O", 0.0436, 0.0108, 0.4412], ["Ca", 0.3139, 0.586, 0.4649], ["Ca", 0.6431, 0.6027, 0.5636], ["Ca", 0.2501, 0.9753, 0.7172], ["Ca", 0.7522, 0.4905, 0.8803], ["O", 0.5984, 0.82, 0.653], ["O", 0.3876, 0.6675, 0.8994], ["O", 0.195, 0.0251, 0.7835], ["O", 0.7926, 0.4905, 0.8096], ["Ca", 0.5968, 0.8341, 0.7155], ["Ca", 0.3788, 0.7113, 0.762], ["O", 0.3352, 0.1778, 0.7149], ["Ge", 0.0474, 0.9873, 0.6426], ["Ca", 0.0154, 0.4891, 0.5055], ["O", 0.1487, 0.6161, 0.419], ["Ge", 0.2858, 0.8184, 0.528], ["O", 0.4369, 0.2311, 0.5087], ["Ca", 0.7276, 0.3508, 0.6455], ["Ca", 0.5559, 0.8622, 0.8322], ["Ca", 0.7634, 0.2766, 0.8029], ["Ca", 0.4758, 0.4973, 0.9437], ["O", 0.4288, 0.9044, 0.7413], ["O", 0.0082, 0.4253, 0.4404], ["Ge", 0.7409, 0.9092, 0.5444], ["Ge", 0.2662, 0.9543, 0.8224], ["O", 0.8713, 0.3492, 0.9864], ["O", 0.9434, 0.6343, 0.4567], ["O", 0.649, 0.6987, 0.8691], ["Ca", 0.2577, 0.0001, 0.4564], ["Ca", 0.233, 0.3376, 0.7436], ["Ca", 0.27, 0.0009, 0.5932], ["Ca", 0.4454, 0.111, 0.7662], ["Ge", 0.9681, 0.2477, 0.8848], ["Ca", 0.5208, 0.8167, 0.4665], ["O", 0.8985, 0.2995, 0.6099], ["O", 0.5886, 0.9535, 0.8891], ["O", 0.1301, 0.6276, 0.9812], ["O", 0.1265, 0.2256, 0.8906], ["Ca", 0.4561, 0.1856, 0.6604], ["O", 0.0536, 0.8348, 0.9529], ["O", 0.9216, 0.6638, 0.9506], ["Ca", 0.9206, 0.1583, 0.5622], ["Ca", 0.9936, 0.4661, 0.8197], ["O", 0.207, 0.2106, 0.4437], ["O", 0.7765, 0.9249, 0.7256], ["O", 0.7568, 0.3131, 0.4446], ["O", 0.304, 0.7952, 0.439], ["O", 0.7398, 0.9097, 0.8099], ["O", 0.7934, 0.9573, 0.9615], ["O", 0.2313, 0.803, 0.8057], ["O", 0.8903, 0.8921, 0.5293], ["O", 0.8947, 0.1289, 0.907], ["O", 0.2413, 0.9442, 0.8719], ["Ca", 0.2514, 0.8158, 0.9265], ["O", 0.9163, 0.6094, 0.8754], ["Ca", 0.989, 0.2315, 0.4548], ["O", 0.6578, 0.1572, 0.6643], ["O", 0.6206, 0.9131, 0.5121], ["O", 0.9411, 0.569, 0.7225], ["O", 0.7093, 0.7964, 0.5793], ["O", 0.3488, 0.5927, 0.6601], ["Ca", 0.642, 0.0002, 0.6234], ["O", 0.781, 0.5161, 0.5252], ["O", 0.9641, 0.8667, 0.7852], ["O", 0.4985, 0.3871, 0.6526], ["Ca", 0.7509, 0.5409, 0.7492], ["O", 0.3911, 0.7132, 0.5113], ["O", 0.9514, 0.2578, 0.8351], ["O", 0.0768, 0.0783, 0.5996], ["O", 0.457, 0.9939, 0.4401], ["O", 0.3251, 0.9722, 0.5229], ["O", 0.6956, 0.2453, 0.8685], ["Ge", 0.9689, 0.7329, 0.9054], ["O", 0.9156, 0.3788, 0.9054], ["Ca", 0.0534, 0.1644, 0.7896], ["O", 0.5363, 0.4792, 0.8774], ["O", 0.5802, 0.6408, 0.7354], ["Ca", 0.2416, 0.2839, 0.5068], ["Ca", 0.2423, 0.5629, 0.5636], ["Ca", 0.5383, 0.2882, 0.4609], ["Ca", 0.749, 0.5341, 0.4622], ["Ca", 0.0772, 0.2692, 0.637], ["O", 0.0432, 0.593, 0.566], ["O", 0.0242, 0.2696, 0.5164], ["O", 0.4649, 0.2878, 0.962], ["O", 0.6907, 0.4618, 0.9501], ["O", 0.6896, 0.7273, 0.4423], ["O", 0.2655, 0.3957, 0.6099], ["O", 0.4512, 0.5669, 0.5899], ["O", 0.8775, 0.8485, 0.887], ["Ca", 0.7601, 0.0366, 0.8693], ["Ca", 0.4108, 0.0483, 0.8936], ["O", 0.8627, 0.1071, 0.772], ["O", 0.3728, 0.3783, 0.4167], ["O", 0.8226, 0.35, 0.7086], ["Ge", 0.9663, 0.4137, 0.7187], ["O", 0.174, 0.4501, 0.8624], ["Ca", 0.4338, 0.75, 0.6233], ["Ca", 0.8881, 0.4774, 0.5801], ["Ge", 0.228, 0.3019, 0.8576], ["O", 0.0528, 0.6499, 0.8033], ["O", 0.1604, 0.7766, 0.7318], ["O", 0.1979, 0.9449, 0.6537], ["O", 0.9533, 0.8662, 0.6296], ["O", 0.3568, 0.2509, 0.8824], ["Ca", 0.8439, 0.7278, 0.8303], ["Ca", 0.7799, 0.7363, 0.6384], ["Ca", 0.9691, 0.8281, 0.4743], ["O", 0.9992, 0.0964, 0.676], ["O", 0.4429, 0.6775, 0.8229], ["Ca", 0.8159, 0.1304, 0.7034], ["O", 0.3774, 0.8503, 0.983], ["Ca", 0.7432, 0.2613, 0.9342], ["O", 0.3002, 0.5273, 0.7399], ["Ca", 0.5085, 0.0733, 0.5386], ["Ca", 0.2362, 0.6409, 0.8481], ["Ca", 0.1643, 0.5986, 0.6972], ["O", 0.8714, 0.8826, 0.4153], ["Ca", 0.9933, 0.0232, 0.9507], ["O", 0.2598, 0.4467, 0.9565], ["Ca", 0.6865, 0.8133, 0.9266], ["Ge", 0.0945, 0.775, 0.777], ["O", 0.7306, 0.0547, 0.5664], ["O", 0.024, 0.3489, 0.7617], ["Ca", 0.5191, 0.3044, 0.8448], ["O", 0.2343, 0.2683, 0.8088], ["O", 0.6375, 0.142, 0.9841], ["O", 0.5334, 0.5092, 0.4434], ["O", 0.4166, 0.0069, 0.8242]]}, "definitions": "The barrier for holes is the channel's valence edge less the insulator's, and that for electrons is the insulator's conduction edge less the channel's. By our own rule, the glass's valence edge passes over one filled level for every 20 anions, which in oxides usually puts it 0.2 to 0.7 eV under the highest, and with nitrogen can put it further. Its conduction edge passes over up to as many empty levels that are spread over fewer than ten atoms.", "run_times": ["r²SCAN and HSE06 on the channel's crystal in our DFT code (8 atoms): 40 s on 16 vCPUs (AMD EPYC).", "melt, quench and vibrations of the glass with PET-MAD, 6 runs (110 atoms): 808 to 2,620 s each on 4 vCPUs (AMD EPYC, Intel Xeon).", "r²SCAN relaxation of the glass in our DFT code, 6 runs (110 atoms): 103 to 399 s each on 16 vCPUs (AMD EPYC).", "levels of the glass in our DFT code, once with HSE06 and twice with dielectric-dependent PBE0, 6 runs (110 atoms): 391 to 839 s each on 16 vCPUs (AMD EPYC, Intel Xeon).", "melt and quench of the insulator on the channel with PET-MAD, 10 runs (236 atoms): 780 to 1,781 s each on 16 vCPUs (AMD EPYC, Intel Xeon).", "r²SCAN relaxation of the stack in our DFT code, 10 runs (236 atoms): 218 to 435 s each on 16 vCPUs (AMD EPYC, Intel Xeon)."]}